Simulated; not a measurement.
{"formula": "Ba7SiO4(BO3)3Br", "space_group": "P6_3mc", "property": "band gap", "method": {"name": "HSE06, without phonons or spin–orbit coupling, but for the values that name the coupling", "program": "dft"}, "values": {"band_gap_eV": 6.02, "gap_type": "direct", "valence_top_at": "Γ", "conduction_bottom_at": "Γ", "least_direct_gap_eV": 6.02, "band_gap_with_spin_orbit_eV": 6.01}, "structure": {"cell": {"a": 11.351, "c": 7.354}, "sites": [["Ba", "2b", "1/3", "2/3", 0], ["Ba", "6c", 0.1486, 0.8514, 0.3024], ["Ba", "6c", 0.4739, 0.5261, 0.6449], ["Si", "2b", "1/3", "2/3", 0.4097], ["B", "6c", 0.1853, 0.8147, 0.8497], ["O", "2b", "1/3", "2/3", 0.6313], ["O", "6c", 0.1653, 0.8347, 0.6716], ["O", "6c", 0.4102, 0.5898, 0.3261], ["O", "12d", 0.0934, 0.396, 0.9424], ["Br", "2a", 0, 0, 0.0201]], "relaxed_in": "r²SCAN", "starting_structure": "a measured one from the Crystallography Open Database"}, "ground_state": {"method": "r²SCAN", "program": "dft", "energy_above_hull_meV_per_atom": 4, "band_gap_eV": 4.99, "magnetic_order": "none"}, "notes_on_the_results": {"notes": ["The gap with spin–orbit coupling is HSE06's, less the 0.01 eV that the coupling takes from the gap in r²SCAN on this structure."], "on_the_method": {"known_error": "In our tests on 19 crystals other than halides to which it gave over 6 eV, HSE06 missed the measured gap, mostly an edge of absorption, by 0.65 eV on average, and was usually too narrow."}}, "run_times": {"this_property": ["HSE06 single point with band energies (50 atoms, 12 k-points, bands at 4 k-points): 41 s on 32 vCPUs (AMD EPYC).", "r²SCAN+SOC single point with band energies (50 atoms, 12 k-points, with a search for the band edges over many further k-points): 4.1 min on 16 vCPUs (AMD EPYC).", "Together these used 88 vCPU-minutes.", "Of these, the runs added for a study of the band edges with spin–orbit coupling (methods run: r²SCAN+SOC) used 66 vCPU-minutes.", "A calculation may also rest on runs that weren't added for it."]}}